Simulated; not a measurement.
{"step": "TaBr2* + H* → TaBr* + HBr*", "face": "TaSi₂(10-12)", "about": "Part of a network of reactions for the thermal atomic layer deposition of TaSi2 on itself. The slab was cut from the crystal at rev-vdW-DF2's lattice (a = 4.800, c = 6.586 Å), and is 7.6 Å thick, with its lowest 52% of atoms held and Si outermost. In rev-vdW-DF2 it had the lowest surface energy of 24 endings of 6 low-index faces that aren't polar, each in its smallest cell, at chemical potentials midway between those of the film's equilibria with its two neighbouring solids. In rev-vdW-DF2's tests of this slab with Cl, CO and an adatom, a finer k-mesh than the energies' moved an energy of adsorption by up to 0.009 eV (0.6%), a wider cell (where the site was the same) by 0.01 eV (0.7%), and more held layers by 0.06 eV (3.8%), where the percentages are of those energies' mean size.", "method": "Plane-wave PAW DFT in our DFT code. rev-vdW-DF2 made the structures and vibrations, from starts that learned potentials proposed, and r²SCAN+rVV10, optB88-vdW and RPBE are single points on those structures. optB88-vdW is close kin to rev-vdW-DF2, so their agreement shows little, and RPBE has no dispersion, so it binds large fragments too weakly. A star marks what is adsorbed. Each fragment is alone in its cell on a clean face, where a film that grows is crowded and rough. Energies are electronic, with no zero-point energy unless they say so. The slab is Ta27Si60, with its lowest 45 atoms held, in a cell of 1.53 nm² by 25 Å, with a dipole correction. Its k-mesh is 2×2 shifted for structures and 3×3 shifted for energies, which are extrapolated from a Gaussian smearing of 0.2 eV. Each energy had a search for lower electronic states. rev-vdW-DF2's also tested for a magnet, and the other methods have spin only where it found one. Wavenumbers are with the slab held still, so by the reduced mass the stretch of a bond to one of its atoms is too low, by up to about half where that atom is much the lighter. Reactants and products are each at their lowest found, and apart, from runs that aren't among those timed here. Atoms count as bonded within 1.22 times the sum of their covalent radii plus 0.1 Å, and hollows of different stacking aren't told apart.", "search": "The learned potential PET-MAD began 18 scans and 40 guesses with the bonds half made, and refined the lowest, which it also tried at 24 other places. Another learned potential climbed from 32 copies of the lowest tops. DFT tried 3 of the lowest paths, and a lower one may exist. Moves between sites and conformers are taken to be faster than the step. One calculator jumped between all these structures, which is the likely cause of any warning on its trajectory's energy.", "known_errors": ["Against 15 barriers of small molecules on Ru, Rh, Ir and NiAl, derived from measurements (three are those of functionals that match molecular beams, one of them RPBE), the mean absolute error was 0.41 eV (46% of the mean size) in rev-vdW-DF2, 0.50 (55%) in r²SCAN+rVV10, 0.35 (39%) in optB88-vdW and 0.16 (18%) in RPBE. On average rev-vdW-DF2 put the 7 from the gas 0.56 eV (77%) too low, the 5 splittings on the surface 0.29 eV (31%) too low and the 3 recombinations 0.28 eV (22%) too high. In rev-vdW-DF2, 29 differences between them of over 0.2 eV (0.87 on average) were 58% off, and 86% had the right sign. So rev-vdW-DF2 missed our pass mark (0.2 eV and 25%, with differences under 50% off and 85% right in sign). RPBE met it. Trends between faces are barely tested. No measured case had a halogen, a precursor or a large ligand, or was on Mo or a silicide.", "In all 26 whole reactions that were checked against tabulated enthalpies (of metal halides, carbonyls and RuO₄), all four methods put the way from the gaseous precursor to the film too far uphill, by a mean 1.6 to 1.9 eV a molecule (47% to 57% of the mean size). Their spread doesn't show this error, and how it's shared among the steps is unknown.", "A random 162 steps were searched again on PET-MAD alone, about three times as hard and from another seed. In rev-vdW-DF2 its top was over 0.1 eV lower (about 14% of a typical barrier) in 24, and that much higher in 11. Only 10 of the lower ones were converged saddles that lead to the products, and those were at most 0.5 eV lower.", "As a test of the program alone, VASP made r²SCAN+rVV10 single points on the same structures for 1099 steps of smaller fragments without spin. Its barriers differed from our DFT code's by a mean 0.004 eV (0.6% of their mean size), and by at most 0.03."], "outcome": "The top is a saddle that was converged on DFT's forces, with a negative curvature along its mode. DFT relaxations from its two sides gave the structures before and after it. Those could stop at 0.05 eV/Å, so either may be a shelf and no true minimum.", "top_above_the_reactants_eV": {"rev-vdW-DF2": 1.55, "r²SCAN+rVV10": 1.65, "optB88-vdW": 1.55, "RPBE": 1.33, "range": "0.32 eV, 21% of their mean size (0.10 eV without RPBE)"}, "reaction_energy_eV": {"rev-vdW-DF2": 1.46, "r²SCAN+rVV10": 1.58, "optB88-vdW": 1.43, "RPBE": 1.12, "range": "0.46 eV, 33% of their mean size (0.15 eV without RPBE)", "signs": "agree"}, "rates": {"about": "By transition-state theory, at kT/h over the highest in free energy of the top and the two sides, with no tunnelling, diffusion or count of equivalent paths. Where two fragments meet, a constant is per site, and is to be multiplied by both coverages. The adsorbate's atoms vibrate harmonically on a rigid slab, with imaginary modes and those under 50 cm⁻¹ raised to that, which understates the entropy of what is loosely bound.", "°C": [200, 300, 400], "forward": {"rev-vdW-DF2_zero_point_change_to_the_top_eV": -0.05, "rev-vdW-DF2_prefactor_over_the_top_at_300_°C_per_s": "8.1e+12", "log10_rate_constant_per_s": {"rev-vdW-DF2": [-3.1, -0.2, 1.8], "r²SCAN+rVV10": [-4.1, -1.1, 1.0], "optB88-vdW": [-3.0, -0.2, 1.8], "RPBE": [-0.7, 1.7, 3.4], "range": [3.4, 2.8, 2.4], "range_without_RPBE": [1.1, 0.9, 0.8]}}, "backward": {"rev-vdW-DF2_zero_point_change_to_the_top_eV": -0.03, "rev-vdW-DF2_prefactor_over_the_top_at_300_°C_per_s": "8.1e+11", "log10_rate_constant_per_s": {"rev-vdW-DF2": [11.3, 11.4, 11.5], "r²SCAN+rVV10": [11.5, 11.6, 11.6], "optB88-vdW": [11.1, 11.2, 11.3], "RPBE": [10.1, 10.4, 10.6], "range": [1.4, 1.2, 1.0], "range_without_RPBE": [0.4, 0.4, 0.3]}}}, "in_rev-vdW-DF2": {"apart": {"TaBr2*": "Ta to 5 Si and 2 Ta; Br to 1 Ta", "H*": "H to 1 Si and 1 Ta", "TaBr*": "Ta to 5 Si and 2 Ta", "HBr*": "no bond to the slab"}, "along_the_path": {"before": {"eV_against_the_top_on_the_structures_mesh": -1.03, "parting_Ta1–Br3_Å": 2.63, "forming_Br3–H4_Å": 2.58, "bonded": "Ta to 5 Si and 2 Ta; Br to 1 Ta; H to 1 Si and 1 Ta"}, "top": {"eV_against_the_top_on_the_structures_mesh": 0.0, "parting_Ta1–Br3_Å": 3.62, "forming_Br3–H4_Å": 1.56, "bonded": "Ta to 5 Si and 2 Ta"}, "after": {"eV_against_the_top_on_the_structures_mesh": -0.05, "parting_Ta1–Br3_Å": 4.86, "forming_Br3–H4_Å": 1.46, "bonded": "Ta to 5 Si and 2 Ta"}}, "at_the_top": {"bonds_to_the_slab_Å": {"Ta1–Si(s)": [2.56, 2.56, 2.65, 2.66, 2.75], "Ta1–Ta(s)": [3.17, 3.2]}, "own_bonds_Å": {"Ta1–Br2": 2.46, "Br3–H4": 1.56}, "bader_charge_e": 0.36, "bader_charges_e": {"Ta1": 1.07, "Br2": -0.51, "Br3": -0.28, "H4": 0.08}, "work_function_eV": {"clean": 4.94, "with_it": 5.18}, "d_band_centre_of_the_bonded_atoms_when_clean_eV": 0.62, "largest_move_of_a_slab_atom_Å": 0.32, "wavenumbers_cm-1": "49i 21 26 33 56 89 117 138 247 484 530 1185", "structure_Å": "Ta1 0.00 0.00 0.89; Br2 0.87 -0.30 3.18; Br3 -2.99 -0.65 2.83; H4 -3.73 -1.13 1.54; Si(s) -0.22 0.12 -1.66; Ta(s) 0.55 2.64 -0.77; Ta(s) -2.63 -0.83 -0.74; Si(s) 1.62 -1.43 -0.67; Si(s) 2.32 0.90 -0.03; Si(s) -0.77 -2.49 -0.01; Si(s) -1.84 1.57 0.08"}}, "run_times": ["a search for a fragment's poses with the learned potential PET-MAD (90 atoms): 523 s on 16 vCPUs (AMD EPYC).", "a search for a step's saddles with the learned potential PET-MAD (91 atoms): 2,216 s on 16 vCPUs (AMD EPYC).", "rev-vdW-DF2 search for a saddle and its ends in our DFT code, with the learned potential PET-MAD choosing the steps, 2 runs (91 atoms): 779 to 850 s each on 16 vCPUs (AMD EPYC).", "rev-vdW-DF2 relaxation of a slab in our DFT code (87 atoms): 36 s on 16 vCPUs (AMD EPYC).", "rev-vdW-DF2 single point on a slab in our DFT code, with a search for lower electronic states, 3 runs (87 to 91 atoms): 24 to 399 s each on 16 vCPUs (AMD EPYC).", "r²SCAN+rVV10 single point on a slab in our DFT code, with a search for lower electronic states, 2 runs (87 to 91 atoms): 135 to 283 s each on 16 vCPUs (AMD EPYC).", "optB88-vdW single point on a slab in our DFT code, with a search for lower electronic states, 2 runs (87 to 91 atoms): 43 to 100 s each on 16 vCPUs (AMD EPYC).", "RPBE single point on a slab in our DFT code, with a search for lower electronic states, 2 runs (87 to 91 atoms): 48 to 122 s each on 16 vCPUs (AMD EPYC).", "searches for saddles and their ends with a learned potential, and not DFT (91 atoms): 27 s on one shared H100.", "rev-vdW-DF2 force constants of an adsorbate by finite differences in our DFT code (91 atoms): 519 s on 16 vCPUs (AMD EPYC)."]}